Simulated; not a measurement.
{"formula": "Cu2GeS3", "space_group": "Imm2", "property": "point defect", "of": {"defect": "Ge on Cu's site"}, "method": {"name": "r²SCAN supercell at one k-point, searched from several starting structures in PBEsol, corrected for its size, and set against HSE06's band edges", "program": "VASP 6.6.1, with our DFT code for the band edges and the permittivity, and pydefect 0.10.1 for the correction", "known_error": "This sort of defect wasn't checked systematically, but donors' levels deeper than 0.1 eV were 0.4 eV from measured ones on average, and anion vacancies' 0.6 eV; formation energies were 0.5 eV off for Schottky and Frenkel pairs, nearly all in halides, and a like calculation of neutral oxygen vacancies was 0.8 eV off; those tests had no host whose gap r²SCAN closes."}, "notes": ["Charges from +3 to +1 were calculated, in a supercell of 54 atoms whose images lie 11.1 Å apart. There, at one mean-value k-point, away from Γ, VASP relaxed eleven defect structures with PBEsol, and then, with r²SCAN, the best at each charge that the defect held. A relaxation stops, often at its first step in the second functional, once it is predicted to gain under 4 meV more in the first or 8 meV in the second, and that gain is counted. One that runs out of steps may have up to 50 meV left. The size correction (after Kumagai and Oba) uses a static permittivity of 9.1 to 12.6 by axis, from our DFT code's perturbation theory with r²SCAN. That functional gives this crystal next to no gap, so the permittivity is a rough one, from a coarse k-mesh that avoids the points of high symmetry, and with the response to a field in HSE06.", "The remaining notes are on the crystal's structure and ground state.", "r²SCAN puts Cu's and Ag's filled d levels too high, so such a compound's gap is typically 0.6 to 1.1 eV too narrow, and can close."], "caution": "Some of these results are doubtful; see the notes after them.", "values": {"host_band_gap_eV": 0.65, "stable_charges": [1, 0], "further_charges_may_be_stable": true, "transition_levels": [{"charges": "+1/0", "above_valence_band_eV": null, "below_conduction_band_eV": null}], "formation_energy_with_fermi_level_at_valence_band_top_eV": {"+1": 1.27, "0": null}, "formation_energy_with_fermi_level_in_mid_gap_eV": 1.6, "growth_for_these_energies": {"favours_the_defect": "most", "chemical_potentials_from_elements_at_0_K_eV": {"Ge": 0.0, "Cu": -0.35}, "in_equilibrium_with": ["the phases into which the crystal would decompose, in its place", "elemental Ge", "solid GeS₂ from the Materials Project", "solid Cu₅Ge₂S₇ (structure by analogy)"]}}, "structure": {"cell": {"a": 3.748, "b": 11.105, "c": 5.277}, "sites": [["Cu", "4d", 0, 0.3334, 0], ["Ge", "2a", 0, 0, 0.0304], ["S", "2b", 0, 0.5, 0.2591], ["S", "4d", 0, 0.1678, 0.2562]], "relaxed_in": "r²SCAN", "starting_structure": "a calculated one from the Materials Project"}, "ground_state": {"method": "r²SCAN", "program": "our DFT code", "energy_above_hull_meV_per_atom": 11, "magnetic_order": "none"}, "notes_on_the_results": {"notes": ["Aligned by the mean electrostatic potential, HSE06's valence-band top lies 0.62 eV below r²SCAN's, and its conduction-band bottom 0.04 eV above r²SCAN's, whose bands overlap by 0.02 eV with the supercell's settings. Since its bands meet or nearly do, r²SCAN's edges needn't be the same states as HSE06's, so whatever rests on them is rough. Unless it is said below, a deep level stays put while those edges move, so its depth changes by that edge's shift.", "The level (+1/0) isn't settled: at a charge of 0, not every starting structure settled in the search for a distortion that traps its electron. It isn't known whether the defect can turn negative.", "At a charge of +1, it has 4 S at 2.46 to 2.56 Å, where Cu had 4 S at 2.27 to 2.30 Å, and lies 0.5 Å off the site.", "At a charge of +3 it or the atoms near it can rearrange, but the best such structure that was found misses being stable by 0.47 eV where it comes nearest: it has 4 S at 2.31 to 2.36 Å, where Cu had 4 S at 2.27 to 2.30 Å.", "These energies put the crystal 11 meV per atom above its competing phases of other formulas, which is within the functional's error, so it is taken as level with them, which narrows the chemical potentials' range or fixes them.", "These further numbers aren't settled. At a charge of 0 the search for a trapped electron found one that is bound by 0.08 eV, but only 18% of it lies on its leading atom. The distortion that traps the electron costs 0.23 eV, so that its light would peak at 0.34 eV. With a calculated band mass of 0.18 free-electron masses, a hydrogen-like model would bind the electron at a charge of 0 by roughly 0.023 eV.", "These numbers aren't settled, and are only for information. With the Fermi level at the valence-band top, the formation energy came out at 1.75 eV at a charge of +3 and 1.90 eV or less at 0. A bound isn't a run's energy, but that of the next charge with a weakly bound carrier added.", "With so narrow a gap in r²SCAN the bands are far from parabolic, so the band mass is rough, and so is a shallow level's depth. Only the nearest neighbours are listed, so longer bonds may be left out.", "Another form of this crystal is 2 meV per atom lower, so this one may be unstable to a distortion that this supercell can't hold."]}, "run_times": {"this_property": ["Our DFT code, r²SCAN single point (6 atoms, 72 k-points): 6 s on 4 vCPUs (AMD EPYC).", "Our DFT code, HSE06 single point with band energies, 2 runs (6 atoms, 135 k-points): 45 s (bands at 2 k-points) and 61 s (bands at 4 k-points) on 16 vCPUs (AMD EPYC).", "Our DFT code, HSE06 single point (6 atoms, 135 k-points): 24 s on 16 vCPUs (AMD EPYC).", "Our DFT code, r²SCAN single point with band energies (6 atoms, 243 k-points, bands at 4 k-points): 8 s on 4 vCPUs (AMD EPYC).", "Our DFT code, r²SCAN DFPT permittivity and Born charges with their ground state, stopped by an error (6 atoms, 72 k-points): 63 s on 16 vCPUs (AMD EPYC).", "Our DFT code, HSE06 DFPT permittivity and Born charges with their ground state (6 atoms, 72 k-points): 11 min on 16 vCPUs (AMD EPYC).", "Our DFT code, r²SCAN DFPT Γ-point phonons with their ground state (6 atoms, 72 k-points): 5.8 min on 4 vCPUs (AMD EPYC).", "pydefect, finite-size charge corrections, 16 runs: 2 to 3 s each on 4 vCPUs, summing to 34 s.", "Its runs, timed or not, include those on the perfect crystal, and any on an element, but not those behind its hull of competing phases."]}}